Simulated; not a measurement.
{"formula": "BaAg2CrS4", "space_group": "I-42m", "property": "refractive index and optical absorption", "method": {"name": "r²SCAN by independent particles, moved to HSE06's gap, without excitons, local fields, phonons or spin–orbit coupling", "program": "dft", "known_error": "We have no test on magnets, and in our tests on 54 other crystals with direct gaps over 1.2 eV, it missed the refractive index measured below the gap by 3% on average."}, "notes": ["In a magnet one shift for all transitions is crude, and those within an ion's own shell, which colour many such crystals, are missing.", "HSE06 can open a false gap in a magnetic chalcogenide, pnictide or intermetallic compound of V, Cr, Fe, Co or Ni that is really a metal, or make a real gap far too wide: in one of our tests three times the measured one.", "The onsets share the error of HSE06's gap. In our tests on 44 magnetic insulators of 3d metals, HSE06 missed the measured gap, mostly an edge of absorption, by 0.7 eV on average, and was usually too wide.", "The remaining notes are on the crystal's structure and ground state.", "r²SCAN can choose the wrong magnetic order, or give one to a crystal that really has none."], "caution": "The crystal's structure or ground state is in some doubt; see the notes after the results.", "structure": {"cell": {"a": 6.753, "c": 8.192}, "sites": [["Ag", "4d", 0, 0.5, 0.25], ["Ba", "2a", 0, 0, 0], ["Cr", "2b", 0, 0, 0.5], ["S", "8i", 0.1876, 0.1876, 0.3462]], "relaxed_in": "r²SCAN", "starting_structure": "a calculated one from the Alexandria database"}, "values": {"refractive_index_at_long_wavelengths": 2.86, "electronic_permittivity": 8.16, "refractive_index_at_589_nm": 2.87, "refractive_index_at_589_nm_by_polarisation": {"across c": 2.98, "along c": 2.67}, "birefringence_at_long_wavelengths": 0.213, "birefringence_at_589_nm": 0.31, "abbe_number": null, "onset_of_direct_absorption_at_1_per_μm_eV": 1.26, "onset_above_band_gap_eV": 0.27, "onset_of_direct_absorption_at_10_per_μm_eV": 1.49, "direct_absorption_at_589_nm_per_μm": 17, "efficiency_of_an_ideal_solar_cell_0.5_μm_thick_by_direct_absorption_percent": 23.9}, "ground_state": {"method": "r²SCAN", "program": "dft", "energy_above_hull_meV_per_atom": 76, "magnetic_order": "antiferromagnetic"}, "notes_on_the_results": {"notes": ["Every transition is moved up by 0.55 eV, which makes the least direct gap 1.24 eV, as in HSE06. The band gap in HSE06 is 0.99 eV, and without phonons nothing is absorbed between the two.", "The transition across r²SCAN's least direct gap is forbidden or nearly so: its Kane energy 2|p|²/m is under 0.01 eV. The first transition at that point whose mean Kane energy is 1 eV or more lies 2.31 eV higher.", "Some polarisation reaches 1 per μm at 1.25 eV, and at 1.36 eV all of them do, a spread of 0.11 eV. By axis, it is first reached at 1.25 eV across c and 1.36 eV along c.", "Up to 8 eV, the mean ε₂, smoothed by 0.1 eV, has peaks of 6.0 at 2.7 eV, 6.1 at 3.6 eV, 6.6 at 4.8 eV and 5.5 at 6.3 eV.", "Light of 589 nm lies above the direct gap, so the index there is the real part of a complex one, which we haven't tested and which can change fast with the wavelength. The mean index doesn't rise from 656 nm to 486, where it is 3.11 and 3.01, so it has no Abbe number.", "Sunlight (AM1.5G) offers 48.7 mA/cm² above the band gap of 0.99 eV, of which a film 500 nm thick on a mirror, with no reflection at its front, absorbs 37.3 by direct transitions. With only the radiative loss of a perfect absorber with that gap, a film's efficiency would be 23.9%.", "The remaining notes are on the crystal's structure and ground state.", "Without a U, the gap in r²SCAN of a compound with moments on an open d shell can be several times too narrow."]}, "run_times": {"this_property": ["HSE06 single point with band energies, 2 runs (16 atoms, 3×3×3 k-mesh, bands at 5 k-points, spin-polarised): 48 to 49 s each on 16 vCPUs (AMD EPYC).", "PBEsol+U single point, 4 runs (16 atoms, 8 k-points, spin-polarised): 11 to 16 s each on 4 vCPUs (AMD EPYC), summing to 55 s.", "PBEsol+U search for the lowest filling of the orbitals (16 atoms, 8 k-points, spin-polarised, light settings): 53 s on 4 vCPUs (AMD EPYC).", "r²SCAN single point with independent-particle optics (16 atoms, 96 k-points, 48-point k-mesh for the optics, 176 bands, k·p interpolation between the k-points, spin-polarised): 2.9 min on 4 vCPUs (AMD EPYC).", "r²SCAN single point with independent-particle optics (16 atoms, 96 k-points, 1 k-point for the optics, 44 empty bands, spin-polarised): 69 s on 4 vCPUs (AMD EPYC).", "Together these used 49 vCPU-minutes."]}}